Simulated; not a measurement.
{"formula": "LiAl(NH2)4", "space_group": "P2_1/c", "property": "point defect", "of": {"defect": "Mg on Al's site"}, "method": {"name": "r²SCAN+rVV10 supercell at one k-point, searched from several starting structures in PBEsol, corrected for its size, and set against HSE06's band edges", "program": "VASP 6.6.1, with our DFT code for the band edges and the permittivity, and pydefect 0.10.1 for the correction", "known_error": "Twenty-four acceptors' levels were 0.26 eV from measured ones on average, and mostly too deep; formation energies were 0.5 eV off for Schottky and Frenkel pairs, nearly all in halides, and a like calculation of neutral oxygen vacancies was 0.8 eV off."}, "notes": ["Charges from +1 to −1 were calculated, in a supercell of 112 atoms whose images lie 10.1 Å apart. There, at one mean-value k-point, away from Γ, VASP relaxed ten defect structures with PBEsol, and then, with r²SCAN+rVV10, the best at each charge that the defect held. A relaxation stops, often at its first step in the second functional, once it is predicted to gain under 4 meV more in the first or 8 meV in the second, and that gain is counted. One that runs out of steps may have up to 50 meV left. The size correction (after Kumagai and Oba) uses a static permittivity of 3.7 to 4.4 by axis.", "Only the nearest neighbours are listed, so longer bonds may be left out.", "The remaining notes are on the crystal's structure and ground state.", "The gap in r²SCAN+rVV10 is typically 20 to 30% too narrow, by our tests."], "caution": "Some of these results are doubtful; see the notes after them.", "values": {"stable_charges": null, "transition_levels": null, "formation_energy_with_fermi_level_at_valence_band_top_eV": null, "formation_energy_with_fermi_level_in_mid_gap_eV": null}, "structure": {"cell": {"a": 7.173, "b": 7.07, "c": 11.601, "beta": 126.99}, "sites": [["Li", "4e", 0.1507, 0.0384, 0.3772], ["Al", "4e", 0.3631, 0.7373, 0.3569], ["N", "4e", 0.2063, 0.5404, 0.2252], ["N", "4e", 0.2578, 0.7409, 0.969], ["N", "4e", 0.2618, 0.5381, 0.75], ["N", "4e", 0.3113, 0.2382, 0.017], ["H", "4e", 0.1023, 0.6953, 0.4274], ["H", "4e", 0.1421, 0.5592, 0.6422], ["H", "4e", 0.2088, 0.5474, 0.1385], ["H", "4e", 0.2368, 0.2498, 0.5686], ["H", "4e", 0.2461, 0.115, 0.9605], ["H", "4e", 0.2525, 0.0942, 0.7633], ["H", "4e", 0.3657, 0.7203, 0.5742], ["H", "4e", 0.3913, 0.038, 0.2605]], "relaxed_in": "r²SCAN+rVV10", "starting_structure": "a calculated one from the Open Quantum Materials Database"}, "ground_state": {"method": "r²SCAN+rVV10", "program": "our DFT code", "energy_above_hull_meV_per_atom": 0, "magnetic_order": "none"}, "notes_on_the_results": {"notes": ["The band edges are HSE06's, by our DFT code, 5.0 eV apart. Aligned by the mean electrostatic potential, HSE06's valence-band top lies 0.69 eV below r²SCAN+rVV10's, and its conduction-band bottom 0.38 eV above r²SCAN+rVV10's, whose gap is 3.94 eV with the supercell's settings. Unless it is said below, a deep level stays put while those edges move, so its depth changes by that edge's shift.", "The defect's levels aren't settled, since at a charge of +1 and 0 a run didn't finish or didn't settle.", "The study goes on without counting those runs of the defect, so none of the numbers below is settled. As the Fermi level rises through the gap, the defect's charge goes from 0 to −1. (0/−1) lies 2.51 eV above the valence-band top and 2.50 eV below the conduction-band bottom: its hole traps itself on a single N (one with 2 H, 1 Li and 1 Mg neighbours). That comes from the closed shell's own orbital, counted from the band edge, which avoids the self-interaction that spreads such a carrier. This level moves with that edge, so HSE06's shift is no part of its depth. A missing state could only deepen the acceptor level.", "At a charge of −1, it has 4 N at 2.04 to 2.09 Å, where Al had 4 N at 1.87 Å. At a charge of 0 the defect has the trapped hole. 65% of its orbital is on one N, with 22% on another N nearby. The first N's 2 bonds to H, of 1.02 Å, hardly change, its bond to Li, of 2.02 Å, lengthens by 0.29 Å, and its bond to Mg, of 2.04 Å, lengthens by 0.05 Å.", "Formation energy, not settled: 2.15 eV with the Fermi level in mid-gap (2.15 eV at the valence-band top and −0.35 eV at the conduction-band bottom), with chemical potentials, counted from the elements at 0 K, of −1.63 eV for Mg and −2.33 eV for Al, in equilibrium with N₂ gas at 1000 K and 1 bar, solid AlN from the Materials Project, solid LiNH₂ from the Materials Project and solid Mg(NH₂)₂. By these energies the crystal can't form from H₂ and N₂ at 1000 K and 1 bar (−0.71 eV for H and −1.03 eV for N), so the growth that needs the least of those gases is taken, whether or not it is the best. Where the energy is below zero, the defect would form until it had moved the Fermi level.", "At a charge of 0 the defect can capture an electron from the conduction-band bottom, which frees 2.50 eV. Its luminescence isn't settled, since its levels aren't, so these numbers are only for information. The atoms then move, by 2.6 amu^½ Å in mass-weighted distance, and give 1.00 eV to phonons, so the emission peaks at 1.50 eV. Of that relaxation, 0.28 eV is the correction for the cell's size, mostly for the ions' polarisation beyond it. The motion and its forces are only those within the cell. By the forces that set off that motion, the phonons' mean energy is 67 meV, and so the Huang–Rhys factor is 15. That makes the band 0.61 eV wide at half its height in the cold, and 0.66 eV at 300 K. The two states' parabolas cross 0.56 eV up, which is the classical barrier to capture without light. Any error in HSE06's gap passes into these energies.", "At a charge of +1 and 0 at least one starting structure didn't settle, or rearranged the whole cell, and is left out.", "The remaining notes are on the crystal's structure and ground state.", "Learned potentials relaxed some other structures of this formula and put them higher, and DFT didn't calculate them, so one may still be lower."]}, "run_times": {"this_property": ["Our DFT code, r²SCAN single point, 2 runs (56 atoms): 7 s (96 k-points) and 12 s (24 k-points) on 16 vCPUs.", "Our DFT code, r²SCAN single point with band energies, 3 runs (56 atoms): from 5 s (24 k-points, bands at 5 k-points) to 14 s (48 k-points, bands at 4 k-points) on 16 vCPUs, summing to 28 s.", "Our DFT code, HSE06 single point (56 atoms, 12 k-points): 1.9 min on 16 vCPUs (Intel Xeon).", "Our DFT code, r²SCAN DFPT Γ-point phonons, permittivity and Born charges with their ground state (56 atoms, 24 k-points, further k-points of its own for the field's response): 1.9 min on 16 vCPUs (Intel Xeon).", "pydefect, finite-size charge corrections, 18 runs: 2 to 5 s each on 4 vCPUs (AMD EPYC), summing to 49 s.", "Its runs, timed or not, include those on the perfect crystal, and any on an element, but not those behind its hull of competing phases."]}}